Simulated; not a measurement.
{"formula": "Y2TeSe2", "space_group": "Immm", "property": "point defect", "of": {"defect": "N on Se's site"}, "method": {"name": "HSE06 supercell at one k-point, with the atoms held where r²SCAN+rVV10 left them after a search in PBEsol, and corrected for its size", "program": "VASP 6.6.1, with our DFT code for the band gap and the permittivities, and pydefect 0.10.1 for the correction", "known_error": "Only two deep acceptors' levels were checked, which were 0.06 and 0.13 eV deeper than measured; it binds localised holes less deeply than our study in r²SCAN, by up to 2 eV in the widest gaps."}, "notes": ["Charges from +3 to −1 were calculated, in a supercell of 50 atoms whose images lie 12.0 Å apart. There, at one mean-value k-point, away from Γ, VASP relaxed 19 defect structures with PBEsol, and then, with r²SCAN+rVV10, the best at each charge that the defect held. A relaxation stops, often at its first step in the second functional, once it is predicted to gain under 4 meV more in the first or 8 meV in the second, and that gain is counted. One that runs out of steps may have up to 50 meV left. The size correction (after Kumagai and Oba) uses a static permittivity of 11.9 to 16.4 by axis.", "Only the nearest neighbours are listed, so longer bonds may be left out.", "The remaining notes are on the crystal's structure and ground state.", "The gap in r²SCAN+rVV10 is typically 20 to 30% too narrow, by our tests.", "With spin–orbit coupling a gap in r²SCAN+rVV10 is usually too narrow, so it needn't be nearer the real one than the gap without."], "caution": "Some of these results are doubtful; see the notes after them.", "structure": {"cell": {"a": 4.225, "b": 5.631, "c": 13.301}, "sites": [["Y", "4i", 0, 0, 0.1658], ["Te", "2b", 0, 0.5, 0.5], ["Se", "4j", 0.5, 0, 0.3096]], "relaxed_in": "r²SCAN+rVV10", "starting_structure": "a calculated one, made by putting other elements into a structure from the Materials Project or the Crystallography Open Database and relaxing it with the learned potential PET-OMat"}, "values": {"host_band_gap_eV": 2.14, "stable_charges": [0, -1], "further_charges_may_be_stable": true, "transition_levels": [{"charges": "0/-1", "above_valence_band_eV": null, "below_conduction_band_eV": null}]}, "ground_state": {"method": "r²SCAN+rVV10", "program": "our DFT code", "energy_above_hull_meV_per_atom": 14, "magnetic_order": "none"}, "notes_on_the_results": {"notes": ["VASP then ran HSE06 on two of the defect's structures and on the perfect cell, with the atoms held. Those are the states that were stable in r²SCAN or might become so, and the hybrid hasn't tested any other charge. The valence-band top is the perfect cell's highest level, moved by r²SCAN's step from its k-point to the true top, and the gap of 2.1 eV is HSE06's by our DFT code. These values leave out spin–orbit coupling, which narrows the ground state's gap by 0.15 eV.", "As the Fermi level rises through the gap, the defect's charge goes from 0 to −1. (0/−1) isn't settled: at a charge of 0, the study in r²SCAN, with self-interaction taken out, traps its hole, and the hybrid binds it less than that study does, and by under 0.6 eV if at all, on a structure from that study. It isn't known whether the defect can turn positive.", "Counting from the valence-band top, the study from r²SCAN+rVV10's energies, in the same gap, has (0/−1) at 0.35 eV. That study's energy at a charge of 0 isn't plain r²SCAN's, whose self-interaction tends to spread a carrier. The trapped hole's energy is taken from its orbital, as calculated in the same structure without that carrier.", "At a charge of −1, it has 4 Y at 2.28 to 2.33 Å, where Se had 4 Y at 2.84 Å, and lies 0.6 Å off the site, and 2 Y atoms have moved 0.7 Å towards the defect's site.", "With self-interaction taken out, the study in r²SCAN traps a hole 0.35 eV from the valence-band top, at a charge of 0. Methods can differ by half an eV or more on such a carrier, even on one structure.", "These further numbers aren't settled. A state at a charge of 0 isn't counted, since a carrier is bound less than in r²SCAN with its self-interaction taken out. If it is counted, then by HSE06's own states, at 0 and −1, (0/−1) lies 0.12 eV above the valence-band top. The energy of so spread a hole depends on the cell. At its one k-point, the perfect crystal's highest filled level lies 0.28 eV below the valence-band top, and the hole gains up to 0.08 eV by exchange with itself.", "No starting structure put a second hole into the first one's distortion, so a state with two may lie lower than any here, which would deepen its level or add one."]}, "run_times": {"this_property": ["Our DFT code, r²SCAN single point, 2 runs (5 atoms): 6 s (64 k-points) and 6 s (240 k-points) on 4 vCPUs.", "Our DFT code, r²SCAN single point with band energies, 2 runs (5 atoms, 64 k-points): 5 s (bands at 9 k-points) and 10 s (bands at 78 k-points) on 4 vCPUs.", "Our DFT code, HSE06 single point with band energies (5 atoms, 72 k-points, bands at 5 k-points): 83 s on 16 vCPUs (Intel Xeon).", "Our DFT code, r²SCAN single point with band energies (5 atoms, 135 k-points, bands at 4 k-points): 10 s on 4 vCPUs (Intel Xeon).", "Our DFT code, r²SCAN DFPT Γ-point phonons, permittivity and Born charges with their ground state (5 atoms, 96 k-points, further k-points of its own for the field's response): 27 s on 16 vCPUs (Intel Xeon).", "pydefect, finite-size charge corrections, 30 runs: 1 to 3 s each on 4 vCPUs, summing to 64 s.", "Its runs, timed or not, include those on the perfect crystal, and the semilocal search for the defect's structures."]}}